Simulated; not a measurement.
{"formula": "WNi4Rh", "space_group": "C2/m", "property": "orbital make-up of the electronic states", "method": {"name": "r²SCAN, with Löwdin's projections of the states", "program": "our DFT code", "known_error": "In our tests on 61 crystals, our DFT code and VASP agreed within 0.05 eV on a centre and 1 point on a share nine times in ten, but another choice of orbitals often changes a share by 10 to 60% of itself, and typically moves a centre by 0.1 eV, or by 0.3 for an early metal's d and 0.7 for a metal's p."}, "notes": ["Our DFT code projects the states on free atoms' orbitals, made orthogonal by Löwdin's method, and our own script averages over energy, so counts and shares are approximate.", "A shell's centre is the mean energy of the middle 80% of its filled states, over all its element's atoms, and its marks are the means around their 10% and 90% points. Its count includes its share of the bonds, so a formally empty shell has one too.", "Energies are from the Fermi level, and states are counted down to −12 eV, or −17 for W 5d. A shell may have gaps between its marks, so its centre is a mean and needn't be a level. Weight in a distant band can pull a mark far out, and the centre too.", "Densities of states are of both spins, and are converged to about 5%, except beside narrow peaks and in dips. Those at the Fermi level are averaged over about 0.1 eV, so beside a steep edge they take in its tail.", "The rest of the states lies in shells that aren't named, such as most elements' outer s, or in no orbital, as between the atoms. Most metals' empty p shells aren't projected on, so their neighbours' counts and shares take in part of that weight.", "These states are calculated without spin–orbit coupling, which would split W 5d."], "caution": "The crystal's structure or ground state is in some doubt; see the notes after the results.", "values": {"filled_shells": {"W 5d": {"electrons_per_atom": 5.0, "centre_eV": -3.61, "lower_mark_eV": -5.7, "upper_mark_eV": -0.9}, "Ni 3d": {"electrons_per_atom": 8.8, "centre_eV": -2.21, "lower_mark_eV": -4.3, "upper_mark_eV": -0.7}, "Rh 4d": {"electrons_per_atom": 8.3, "centre_eV": -3.5, "lower_mark_eV": -5.6, "upper_mark_eV": -0.8}}, "states_at_the_fermi_level_per_eV_per_atom": 0.94, "mean_states_per_eV_per_atom_in_ranges_from_the_fermi_level": {"−1.5 to 0 eV": 1.5, "−0.3 to 0 eV": 1.0, "0 to 0.3 eV": 0.96, "0 to 1.5 eV": 0.74}, "shares_at_the_fermi_level_percent": {"Ni 3d": 55, "Rh 4d": 20, "W 5d": 15, "the rest": 10}, "states_at_the_fermi_level_per_eV_per_atom_of_its_element": {"W 5d": 0.87, "Ni 3d": 0.78, "Rh 4d": 1.1}}, "structure": {"cell": {"a": 4.456, "b": 7.618, "c": 4.441, "beta": 109.35}, "sites": [["W", "2a", 0, 0, 0], ["Ni", "4g", 0, 0.3317, 0], ["Ni", "4h", 0, 0.1672, 0.5], ["Rh", "2d", 0, 0.5, 0.5]], "relaxed_in": "r²SCAN", "starting_structure": "a calculated one from the Alexandria database"}, "ground_state": {"method": "r²SCAN", "program": "our DFT code", "energy_above_hull_meV_per_atom": 88, "magnetic_order": "ferromagnetic"}, "notes_on_the_results": {"notes": ["Within 1.5 eV of the Fermi level the density of states, per eV and atom and averaged over about 0.1 eV, is highest (2.19) at −1.40 eV. Within 1.5 eV of the Fermi level it is lowest (0.56) at +0.75 eV.", "The remaining notes are on the crystal's structure and ground state.", "DFT often gives a metal weak moments that the real one lacks, so this one's may not be real."]}, "run_times": {"this_property": ["Our DFT code, r²SCAN single point with density of states (6 atoms, 900 k-points, 5,184-point k-mesh for the density of states, spin-polarised): 2.7 min on 16 vCPUs (Intel Xeon)."]}}